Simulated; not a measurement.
{"material": "Mo3B2", "space_group": "P4/mbm (127)", "method": "Plane-wave PAW DFT in our DFT code, on a perfect, fully ordered crystal, which may really be disordered, or stable only at another pressure or temperature. The main method, r²SCAN, relaxed it at 0 K within its space group, and searched its primitive cell for a lower electronic or magnetic state. Its Fermi surface is in r²SCAN, PBEsol, LAK (the meta-GGA of Lebeda, Aschebrock and Kümmel), HSE06 and r²SCAN with spin–orbit coupling, all from that structure and any moments, with no further search. Spin–orbit coupling is left out unless it's named. The interpolated bands were cut into sheets at a row of energies, for a thermal mean at 295 K, and Chambers's formula was summed over the electrons' semiclassical orbits on them, without magnetic breakdown. Except in any section on phonons, the scattering isn't calculated. Every state is assumed to have either the same mean free path λ or the same relaxation time, whose size then cancels from the weak-field Hall coefficient. In r²SCAN, PBEsol, LAK, HSE06 and r²SCAN with spin–orbit coupling the sheets are the program's coarser ones, since the run with the usual ones failed. The Hall tensors for assumed scattering in r²SCAN, PBEsol, LAK, HSE06 and r²SCAN with spin–orbit coupling, at 295 K, and any bands' parts of them, come instead from further runs, in which our own code summed the weak-field limit of Chambers's formula over the sheets' triangles, with no orbits. Those sheets were cut at the usual accuracy, though in r²SCAN, PBEsol, LAK, HSE06 and r²SCAN with spin–orbit coupling without the program's optional refinement.", "definitions": "The Hall tensor R is that of E = (R B) × J, and is negative for electrons. Its mean is a third of its trace. The Hall density is 1/|eR|, from that mean, and counts the carriers only for a single round pocket. ρλ is the resistivity times an equal path, and its mean is that of the mean conductivity. The Hall mobility is the size of the mean R over the mean resistivity, so in an anisotropic metal it mixes directions. It's left out where the anisotropy is extreme, or puts it above the mobility for every choice of axes. The ballistic conductance is per area of the named plane. x lies along a, y in the plane of a and b, and z at right angles to both.", "tests": "Our tests, as shares of a Hall tensor's largest component (or of 0.5e-10 m³/C, if that is more), for assumed scattering: in the main method, finer meshes and sheets moved about 4,000 metals' tensors at 0 K by a median 0.3%, about one in 100 by over 10%, and the worst by 56%. Our own sum over the triangles stands in for the orbits where the usual sheets failed, where ρλ differs over tenfold between directions, or where the tensors at 0 and 295 K lie very far apart. In PBEsol, VASP with BoltzTraP2 repeated 131 cells of up to 8 atoms within a median 2.5% for equal paths and 5% for equal times, though a tenth were over about 20% off, and the worst 73%. The finer settings moved the mean transverse magnetoresistance at 100 T nm by a median 0.3% of itself and up to 20%, where it's over 0.001%. HSE06's k-mesh is twice as coarse as the others', and neither it nor the phonons' meshes were tested.", "lab_check": "Our Hall coefficients missed their lab check, which was fixed beforehand for equal paths. In 15 nonmagnetic compounds at room temperature, two of them silicides and none an aluminide, the main method's differed from the measured ones by a median 59%, with one sign wrong, and 5 of 14 elements' signs were wrong too. For equal times the compounds' differed by 57%, with no sign wrong. With the phonons' own scattering they differed by 39%, with no sign wrong, in the 14 that gave a value. Most of the measurements are of films or were read off figures, and three doubtful ones were left out. Other studies of three of our worst misses, which we looked for only afterwards, differ from those used by up to tenfold and lie nearer to ours, so these figures may overstate our errors up to twofold.", "series": ["The B–Mo system: Hall coefficients", "Crystals in P4/mbm with 4 B and 2+4 X in the primitive cell: Hall coefficients"], "doubts": ["Some of these results are doubtful; see the notes after them."], "with_the_phonons'_scattering": "Its phonons weren't calculated, so its stability is unchecked too.", "Hall_coefficient_at_295_K_for_assumed_scattering_1e-10_m3_C": {"r²SCAN": {"equal_mean_free_paths": {"field along a": -1.27, "field along c": -0.97, "mean": -1.17}, "equal_relaxation_times": {"field along a": -1.35, "field along c": -2.24, "mean": -1.65}}, "PBEsol": {"equal_mean_free_paths": {"field along a": -1.39, "field along c": -0.966, "mean": -1.25}, "equal_relaxation_times": {"field along a": -1.51, "field along c": -2.2, "mean": -1.74}}, "LAK": {"equal_mean_free_paths": {"field along a": -1.13, "field along c": -0.961, "mean": -1.07}, "equal_relaxation_times": {"field along a": -1.2, "field along c": -2.3, "mean": -1.57}}, "HSE06": {"equal_mean_free_paths": {"field along a": -1.01, "field along c": -1.1, "mean": -1.04}, "equal_relaxation_times": {"field along a": -1.02, "field along c": -2.38, "mean": -1.47}}, "r²SCAN with spin–orbit coupling": {"equal_mean_free_paths": {"field along a": -1.17, "field along c": -1.06, "mean": -1.13}, "equal_relaxation_times": {"field along a": -1.29, "field along c": -2.39, "mean": -1.66}}}, "its_mean_for_equal_paths": {"sign": "All 5 methods with a value have it negative, though they share that assumption.", "range_across_methods_1e-10_m3_C": 0.21, "as_percent_of_their_mean_size": 19.0}, "from_that_mean": {"r²SCAN": {"sign": "as of electrons", "Hall_density_1e22_per_cm3": 5.34, "Hall_density_per_atom": 0.606, "Hall_mobility_for_each_nm_of_path_cm2_V_s": 1.33}, "PBEsol": {"sign": "as of electrons", "Hall_density_1e22_per_cm3": 5.01, "Hall_density_per_atom": 0.569, "Hall_mobility_for_each_nm_of_path_cm2_V_s": 1.4}, "LAK": {"sign": "as of electrons", "Hall_density_1e22_per_cm3": 5.81, "Hall_density_per_atom": 0.66, "Hall_mobility_for_each_nm_of_path_cm2_V_s": 1.23}, "HSE06": {"sign": "as of electrons", "Hall_density_1e22_per_cm3": 6.02, "Hall_density_per_atom": 0.684, "Hall_mobility_for_each_nm_of_path_cm2_V_s": 1.17}, "r²SCAN with spin–orbit coupling": {"sign": "as of electrons", "Hall_density_1e22_per_cm3": 5.52, "Hall_density_per_atom": 0.627, "Hall_mobility_for_each_nm_of_path_cm2_V_s": 1.25}}, "by_band_in_r²SCAN_for_equal_paths": {"about": "The bands near the Fermi level, upwards in energy, but for those with next to no part. Two that a screw axis sticks together on a face of the zone count as one.", "bands": [{"percent_of_the_conductivity": 41.6, "part_of_the_mean_Hall_coefficient_1e-10_m3_C": 0.454}, {"percent_of_the_conductivity": 58.3, "part_of_the_mean_Hall_coefficient_1e-10_m3_C": -1.57}, {"percent_of_the_conductivity": 0.1, "part_of_the_mean_Hall_coefficient_1e-10_m3_C": -0.054}]}, "magnetoresistance": {"about": "The rise of the resistivity in a field, in % and to no finer than 0.001, for equal paths. It depends only on the field times the path. A mean is over fields and currents along x, y and z. These values have no lab check.", "transverse_mean": {"r²SCAN": {"100 T nm": 1.9, "1000 T nm": 34.0}, "PBEsol": {"100 T nm": 1.8, "1000 T nm": 33.0}, "LAK": {"100 T nm": 1.8, "1000 T nm": 35.0}, "HSE06": {"100 T nm": 1.7, "1000 T nm": 34.0}, "r²SCAN with spin–orbit coupling": {"100 T nm": 2.5, "1000 T nm": 44.0}}, "longitudinal_mean": {"r²SCAN": {"100 T nm": 0.78, "1000 T nm": 13.0}, "PBEsol": {"100 T nm": 0.73, "1000 T nm": 12.0}, "LAK": {"100 T nm": 0.77, "1000 T nm": 13.0}, "HSE06": {"100 T nm": 0.72, "1000 T nm": 12.0}, "r²SCAN with spin–orbit coupling": {"100 T nm": 0.67, "1000 T nm": 10.0}}, "in_r²SCAN_at_100_T_nm": {"field along x": {"current along x": 0.87, "current along y": 2.5, "current along z": 2.0}, "field along y": {"current along x": 2.5, "current along y": 0.88, "current along z": 2.0}, "field along z": {"current along x": 1.1, "current along y": 1.1, "current along z": 0.58}}}, "Fermi_surface": {"r²SCAN": {"rho_lambda_1e-16_ohm_m2": {"along a": 8.15, "along c": 10.5, "mean": 8.81}, "mean_speed_1e5_m_s": 6.01, "ballistic_conductance_1e15_S_m2": {"(001)": 0.791, "(100)": 0.906, "(110)": 0.876, "(101)": 0.791, "(111)": 0.803}}, "PBEsol": {"rho_lambda_1e-16_ohm_m2": {"along a": 8.12, "along c": 11.0, "mean": 8.9}, "mean_speed_1e5_m_s": 5.65, "ballistic_conductance_1e15_S_m2": {"(001)": 0.769, "(100)": 0.904, "(110)": 0.877, "(101)": 0.771, "(111)": 0.786}}, "LAK": {"rho_lambda_1e-16_ohm_m2": {"along a": 8.24, "along c": 10.0, "mean": 8.76}, "mean_speed_1e5_m_s": 6.17, "ballistic_conductance_1e15_S_m2": {"(001)": 0.812, "(100)": 0.903, "(110)": 0.87, "(101)": 0.809, "(111)": 0.817}}, "HSE06": {"rho_lambda_1e-16_ohm_m2": {"along a": 8.34, "along c": 10.1, "mean": 8.85}, "mean_speed_1e5_m_s": 7.01, "ballistic_conductance_1e15_S_m2": {"(001)": 0.806, "(100)": 0.893, "(110)": 0.861, "(101)": 0.802, "(111)": 0.809}}, "r²SCAN with spin–orbit coupling": {"rho_lambda_1e-16_ohm_m2": {"along a": 8.42, "along c": 10.6, "mean": 9.03}, "mean_speed_1e5_m_s": 5.97, "ballistic_conductance_1e15_S_m2": {"(001)": 0.779, "(100)": 0.88, "(110)": 0.85, "(101)": 0.777, "(111)": 0.787}}}, "at_0_K": {"Hall_coefficient_1e-10_m3_C": {"r²SCAN": {"equal_mean_free_paths": {"field along a": -1.1, "field along c": -1.1, "mean": -1.1}, "equal_relaxation_times": {"field along a": -1.35, "field along c": -2.22, "mean": -1.64}}}, "largest_change_of_a_component_with_finer_meshes_and_sheets_in_r²SCAN": {"equal_mean_free_paths": {"1e-10_m3_C": 0.003, "percent_of_the_largest_component": 0.3}, "equal_relaxation_times": {"1e-10_m3_C": 0.002, "percent_of_the_largest_component": 0.1}}}, "copper_calculated_likewise": {"Hall_coefficient_at_295_K_1e-10_m3_C": {"with_the_phonons'_scattering": {"r²SCAN": -0.399, "PBEsol": -0.389, "RPBE": -0.477}, "equal_mean_free_paths": {"r²SCAN": -0.357, "PBEsol": -0.358, "LAK": -0.35, "HSE06": -0.375}, "equal_relaxation_times": {"r²SCAN": -0.452, "PBEsol": -0.453, "LAK": -0.444, "HSE06": -0.472}}, "transverse_magnetoresistance_at_100_T_nm_percent": {"r²SCAN": 0.027, "PBEsol": 0.027, "LAK": 0.027, "HSE06": 0.028}}, "structure_in_r²SCAN": {"conventional_cell": {"lengths_A": [6.0109, 6.0109, 3.1444], "angles_deg": [90.0, 90.0, 90.0]}, "primitive_vectors_A": [[6.0109, 0.0, 0.0], [0.0, 6.0109, 0.0], [0.0, 0.0, 3.1444]], "fractional_sites": [["Mo", 0.0, 0.0, 0.0], ["Mo", 0.5, 0.5, 0.0], ["Mo", 0.1729, 0.6729, 0.5], ["Mo", 0.8271, 0.3271, 0.5], ["Mo", 0.3271, 0.1729, 0.5], ["Mo", 0.6729, 0.8271, 0.5], ["B", 0.3876, 0.8876, 0.0], ["B", 0.6124, 0.1124, 0.0], ["B", 0.1124, 0.3876, 0.0], ["B", 0.8876, 0.6124, 0.0]]}, "notes_on_the_results": {"doubts": ["In HSE06 the program warned of a possible lower state, with a gap or unpaired spins, though true metals can get that warning too. None was searched for."]}, "run_times": ["r²SCAN relaxation of the crystal, with a search for lower electronic states, in our DFT code (10 atoms): 102 s on 32 vCPUs (Intel Xeon).", "r²SCAN Fermi sheets at 295 K, with their orbits in a magnetic field, in our DFT code, in which at least one calculation stopped for want of memory: 54 s on 16 vCPUs (Intel Xeon).", "r²SCAN Fermi sheets at 295 K, with their orbits in a magnetic field, in our DFT code (10 atoms): 50 s on 16 vCPUs (AMD EPYC).", "r²SCAN Fermi sheets at 0 K, with their orbits in a magnetic field, in our DFT code, 2 runs (10 atoms): 24 to 150 s each on 16 vCPUs (AMD EPYC, Intel Xeon).", "PBEsol Fermi sheets at 295 K, with their orbits in a magnetic field, in our DFT code, in which at least one calculation stopped for want of memory: 104 s on 16 vCPUs (Intel Xeon).", "PBEsol Fermi sheets at 295 K, with their orbits in a magnetic field, in our DFT code (10 atoms): 38 s on 16 vCPUs (AMD EPYC).", "LAK Fermi sheets at 295 K, with their orbits in a magnetic field, in our DFT code, in which at least one calculation stopped for want of memory: 86 s on 16 vCPUs (AMD EPYC 9755).", "LAK Fermi sheets at 295 K, with their orbits in a magnetic field, in our DFT code (10 atoms): 71 s on 16 vCPUs (Intel Xeon).", "HSE06 Fermi sheets at 295 K, with their orbits in a magnetic field, in our DFT code, in which at least one calculation stopped for want of memory: 89 s on 16 vCPUs (Intel Xeon).", "HSE06 Fermi sheets at 295 K, with their orbits in a magnetic field, in our DFT code (10 atoms): 44 s on 16 vCPUs (Intel Xeon).", "r²SCAN with spin–orbit coupling Fermi sheets at 295 K, with their orbits in a magnetic field, in our DFT code, in which at least one calculation stopped for want of memory: 290 s on 16 vCPUs (Intel Xeon).", "r²SCAN with spin–orbit coupling Fermi sheets at 295 K, with their orbits in a magnetic field, in our DFT code (10 atoms): 80 s on 16 vCPUs (Intel Xeon).", "r²SCAN Fermi sheets at 295 K, for the sum over their triangles, in our DFT code (10 atoms): 45 s on 16 vCPUs (Intel Xeon).", "PBEsol Fermi sheets at 295 K, for the sum over their triangles, in our DFT code (10 atoms): 37 s on 16 vCPUs (AMD EPYC).", "LAK Fermi sheets at 295 K, for the sum over their triangles, in our DFT code (10 atoms): 26 s on 16 vCPUs (AMD EPYC).", "HSE06 Fermi sheets at 295 K, for the sum over their triangles, in our DFT code (10 atoms): 27 s on 16 vCPUs (AMD EPYC).", "r²SCAN with spin–orbit coupling Fermi sheets at 295 K, for the sum over their triangles, in our DFT code (10 atoms): 52 s on 16 vCPUs (AMD EPYC)."]}